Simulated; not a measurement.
{"material": "amorphous Lu₂Si₂O₇ on GaN", "family": "amorphous insulators on GaN and silicon carbide", "design": {"channel": "GaN", "host": "Si", "guest": "Lu", "share": 0.5, "nitrogen": 0}, "what": "one periodic stack of amorphous Lu₂Si₂O₇ and GaN(0001), with two interfaces", "formula": "Ga120Lu20H18N120O79Si20", "method": "Quenched from the melt with the learned potential PET-MAD, and partly relaxed in r²SCAN with the channel's inner planes held. The barriers use this stack's line-up, HSE06 edges for the channel, and dielectric-dependent PBE0 edges for the vibrating glass. The channel is two mirrored halves, whose backs are capped with hydrogen and face each other across a gap.", "check_against_measurements": {"summary": "Barriers for holes were compared with 18 photoemission values from three groups, mostly of simple oxides on GaN. A change of insulator within one group's values was 0.63 eV off, against 1.03 eV for predicting no change, but among the metal oxides alone it was hardly better than predicting no change. Barriers for electrons failed the same check (1.6 eV off, no better than no change), and oxynitrides, the interface's own dipole and the other properties are unchecked.", "properties": {"barrier for holes": {"bar": "missed, with an error in a change of 0.63 eV, where 0.5 was allowed and predicting no change gives 1.03", "least_change_taken_as_resolved": "0.65 eV"}}, "failed": {"barrier for electrons": "an error in a change of 1.63 eV, against a bar of 0.50 and 1.60 for predicting no change"}}, "known_limit": "Against 12 measured cases on GaN and SiC, ten of this method's conduction edges were within about 0.8 eV, as often high as low. MgO's was about 3 eV too low, and that of an oxide of Al and Ti 1.5 eV too high. So a change in the barrier for electrons between insulators was no better than predicting none.", "caveats": ["By our own rule, a cell is partly crystallised if its cations' strongest Bragg peak is over half a perfect crystal's. Glassy ones have 0.15 to 0.4 of it, and some lie between.", "The hybrid's gaps of these glasses can miss those of real films by about 2 eV either way. Silica's is 9.9 eV against a measured 8.9 (Afanas'ev and Stesmans, 2000), and MgO's barriers on GaN are 2.3 eV for holes and 0.1 for electrons, against a measured 1.2 and 2.8 (Supardan and colleagues, 2019)."], "against_photoemission": "This very pair wasn't compared. In the check's SiO₂ on GaN, the barrier for holes is within 0.1 eV of the median of 2 series of measurements (whose values span 1.2 eV). This design may miss by another amount.", "quench_ps": 13.8, "partly_crystallised": false, "strongest_bragg_peak_of_the_cations": 0.193, "barriers_ev": {"electrons": 2.986, "holes": 1.282}, "r2scan_gap_at_one_k_point_ev": 1.554, "largest_force_left_ev_angstrom": 0.137, "structure_from_learned_potential": {"lattice_angstrom": [[9.567, 5.524, 0.0], [-9.567, 5.524, 0.0], [0.0, 0.0, 45.336]], "sites_fractional": [["Ga", 0.9983, 0.4975, 0.6188], ["Ga", 0.1649, 0.8364, 0.6143], ["Ga", 0.9937, 0.9978, 0.6161], ["Ga", 0.1724, 0.3329, 0.6184], ["Ga", 0.3312, 0.6682, 0.6196], ["Ga", 0.3349, 0.169, 0.6178], ["Ga", 0.5042, 0.503, 0.6233], ["Ga", 0.6619, 0.8341, 0.6197], ["Ga", 0.4985, 0.0045, 0.6182], ["Ga", 0.6635, 0.3336, 0.6183], ["Ga", 0.832, 0.6662, 0.6177], ["Ga", 0.8328, 0.168, 0.6201], ["N", 0.1623, 0.6655, 0.6046], ["N", 0.3331, 0.0038, 0.6032], ["N", 0.1655, 0.163, 0.6048], ["N", 0.3369, 0.5033, 0.606], ["N", 0.4961, 0.836, 0.6051], ["N", 0.4979, 0.3354, 0.6046], ["N", 0.6668, 0.6698, 0.6056], ["N", 0.8291, 0.0019, 0.605], ["N", 0.6683, 0.1676, 0.6049], ["N", 0.8315, 0.4984, 0.605], ["N", 0.996, 0.8333, 0.6025], ["N", 0.003, 0.3319, 0.6055], ["Ga", 0.1663, 0.6656, 0.5613], ["Ga", 0.3341, 0.0013, 0.5605], ["Ga", 0.167, 0.1663, 0.5612], ["Ga", 0.335, 0.5009, 0.5625], ["Ga", 0.4994, 0.8336, 0.5619], ["Ga", 0.4999, 0.3346, 0.5618], ["Ga", 0.6659, 0.6667, 0.5623], ["Ga", 0.8318, 0.0002, 0.5616], ["Ga", 0.6672, 0.1667, 0.5617], ["Ga", 0.8332, 0.4997, 0.5616], ["Ga", 0.9988, 0.833, 0.5602], ["Ga", 0.0003, 0.3327, 0.5619], ["N", 0.0, 0.5, 0.5475], ["N", 0.1667, 0.8333, 0.5475], ["N", 0.0, 0.0, 0.5475], ["N", 0.1667, 0.3333, 0.5475], ["N", 0.3333, 0.6667, 0.5475], ["N", 0.3333, 0.1667, 0.5475], ["N", 0.5, 0.5, 0.5475], ["N", 0.6667, 0.8333, 0.5475], ["N", 0.5, 0.0, 0.5475], ["N", 0.6667, 0.3333, 0.5475], ["N", 0.8333, 0.6667, 0.5475], ["N", 0.8333, 0.1667, 0.5475], ["Ga", 0.0, 0.5, 0.5043], ["Ga", 0.1667, 0.8333, 0.5043], ["Ga", 0.0, 0.0, 0.5043], ["Ga", 0.1667, 0.3333, 0.5043], ["Ga", 0.3333, 0.6667, 0.5043], ["Ga", 0.3333, 0.1667, 0.5043], ["Ga", 0.5, 0.5, 0.5043], ["Ga", 0.6667, 0.8333, 0.5043], ["Ga", 0.5, 0.0, 0.5043], ["Ga", 0.6667, 0.3333, 0.5043], ["Ga", 0.8333, 0.6667, 0.5043], ["Ga", 0.8333, 0.1667, 0.5043], ["N", 0.1667, 0.6667, 0.4902], ["N", 0.3333, 1.0, 0.4902], ["N", 0.1667, 0.1667, 0.4902], ["N", 0.3333, 0.5, 0.4902], ["N", 0.5, 0.8333, 0.4902], ["N", 0.5, 0.3333, 0.4902], ["N", 0.6667, 0.6667, 0.4902], ["N", 0.8333, 1.0, 0.4902], ["N", 0.6667, 0.1667, 0.4902], ["N", 0.8333, 0.5, 0.4902], ["N", 0.0, 0.8333, 0.4902], ["N", 1.0, 0.3333, 0.4902], ["Ga", 0.1667, 0.6667, 0.447], ["Ga", 0.3333, 1.0, 0.447], ["Ga", 0.1667, 0.1667, 0.447], ["Ga", 0.3333, 0.5, 0.447], ["Ga", 0.5, 0.8333, 0.447], ["Ga", 0.5, 0.3333, 0.447], ["Ga", 0.6667, 0.6667, 0.447], ["Ga", 0.8333, 1.0, 0.447], ["Ga", 0.6667, 0.1667, 0.447], ["Ga", 0.8333, 0.5, 0.447], ["Ga", 0.0, 0.8333, 0.447], ["Ga", 1.0, 0.3333, 0.447], ["N", 0.0, 0.5, 0.4329], ["N", 0.1667, 0.8333, 0.4329], ["N", 0.0, 0.0, 0.4329], ["N", 0.1667, 0.3333, 0.4329], ["N", 0.3333, 0.6667, 0.4329], ["N", 0.3333, 0.1667, 0.4329], ["N", 0.5, 0.5, 0.4329], ["N", 0.6667, 0.8333, 0.4329], ["N", 0.5, 0.0, 0.4329], ["N", 0.6667, 0.3333, 0.4329], ["N", 0.8333, 0.6667, 0.4329], ["N", 0.8333, 0.1667, 0.4329], ["Ga", 0.0, 0.5, 0.3897], ["Ga", 0.1667, 0.8333, 0.3897], ["Ga", 0.0, 0.0, 0.3897], ["Ga", 0.1667, 0.3333, 0.3897], ["Ga", 0.3333, 0.6667, 0.3897], ["Ga", 0.3333, 0.1667, 0.3897], ["Ga", 0.5, 0.5, 0.3897], ["Ga", 0.6667, 0.8333, 0.3897], ["Ga", 0.5, 0.0, 0.3897], ["Ga", 0.6667, 0.3333, 0.3897], ["Ga", 0.8333, 0.6667, 0.3897], ["Ga", 0.8333, 0.1667, 0.3897], ["N", 0.1667, 0.6667, 0.3756], ["N", 0.3333, 1.0, 0.3756], ["N", 0.1667, 0.1667, 0.3756], ["N", 0.3333, 0.5, 0.3756], ["N", 0.5, 0.8333, 0.3756], ["N", 0.5, 0.3333, 0.3756], ["N", 0.6667, 0.6667, 0.3756], ["N", 0.8333, 1.0, 0.3756], ["N", 0.6667, 0.1667, 0.3756], ["N", 0.8333, 0.5, 0.3756], ["N", 0.0, 0.8333, 0.3756], ["N", 1.0, 0.3333, 0.3756], ["H", 0.3333, 1.0, 0.3531], ["H", 0.1667, 0.1667, 0.3531], ["H", 0.3333, 0.5, 0.3531], ["H", 0.5, 0.8333, 0.3531], ["H", 0.6667, 0.6667, 0.3531], ["H", 0.6667, 0.1667, 0.3531], ["H", 0.8333, 0.5, 0.3531], ["H", 0.0, 0.8333, 0.3531], ["H", 1.0, 0.3333, 0.3531], ["Ga", 0.9969, 0.4944, 0.0021], ["Ga", 0.1613, 0.826, 0.998], ["Ga", 0.9952, 0.9989, 0.0013], ["Ga", 0.1687, 0.3303, 0.0005], ["Ga", 0.3317, 0.6641, 0.0006], ["Ga", 0.3282, 0.1594, 0.0015], ["Ga", 0.5003, 0.4993, 0.9991], ["Ga", 0.6597, 0.8333, 0.9989], ["Ga", 0.4925, 0.9968, 0.0032], ["Ga", 0.6623, 0.3334, 0.9999], ["Ga", 0.8329, 0.6639, 0.0007], ["Ga", 0.8269, 0.1675, 0.0009], ["N", 0.1647, 0.6624, 0.0141], ["N", 0.3241, 0.9929, 0.0152], ["N", 0.1629, 0.1631, 0.0152], ["N", 0.333, 0.4981, 0.0135], ["N", 0.497, 0.8305, 0.0153], ["N", 0.493, 0.3292, 0.0142], ["N", 0.6664, 0.6703, 0.0134], ["N", 0.8267, 0.9985, 0.013], ["N", 0.6605, 0.166, 0.0144], ["N", 0.8315, 0.4969, 0.0154], ["N", 0.9978, 0.8329, 0.0134], ["N", 1.0, 0.3273, 0.0144], ["Ga", 0.167, 0.6669, 0.0572], ["Ga", 0.3314, 0.9988, 0.0578], ["Ga", 0.1665, 0.1665, 0.0578], ["Ga", 0.3338, 0.4999, 0.0571], ["Ga", 0.5001, 0.8326, 0.0579], ["Ga", 0.4992, 0.333, 0.0572], ["Ga", 0.6667, 0.6675, 0.0568], ["Ga", 0.8321, 0.9994, 0.0571], ["Ga", 0.666, 0.1673, 0.0576], ["Ga", 0.8329, 0.4995, 0.0578], ["Ga", 0.0003, 0.8331, 0.0569], ["Ga", 0.0005, 0.3325, 0.0576], ["N", 0.0, 0.5, 0.0714], ["N", 0.1667, 0.8333, 0.0714], ["N", 0.0, 0.0, 0.0714], ["N", 0.1667, 0.3333, 0.0714], ["N", 0.3333, 0.6667, 0.0714], ["N", 0.3333, 0.1667, 0.0714], ["N", 0.5, 0.5, 0.0714], ["N", 0.6667, 0.8333, 0.0714], ["N", 0.5, 0.0, 0.0714], ["N", 0.6667, 0.3333, 0.0714], ["N", 0.8333, 0.6667, 0.0714], ["N", 0.8333, 0.1667, 0.0714], ["Ga", 0.0, 0.5, 0.1146], ["Ga", 0.1667, 0.8333, 0.1146], ["Ga", 0.0, 0.0, 0.1146], ["Ga", 0.1667, 0.3333, 0.1146], ["Ga", 0.3333, 0.6667, 0.1146], ["Ga", 0.3333, 0.1667, 0.1146], ["Ga", 0.5, 0.5, 0.1146], ["Ga", 0.6667, 0.8333, 0.1146], ["Ga", 0.5, 0.0, 0.1146], ["Ga", 0.6667, 0.3333, 0.1146], ["Ga", 0.8333, 0.6667, 0.1146], ["Ga", 0.8333, 0.1667, 0.1146], ["N", 0.1667, 0.6667, 0.1287], ["N", 0.3333, 1.0, 0.1287], ["N", 0.1667, 0.1667, 0.1287], ["N", 0.3333, 0.5, 0.1287], ["N", 0.5, 0.8333, 0.1287], ["N", 0.5, 0.3333, 0.1287], ["N", 0.6667, 0.6667, 0.1287], ["N", 0.8333, 1.0, 0.1287], ["N", 0.6667, 0.1667, 0.1287], ["N", 0.8333, 0.5, 0.1287], ["N", 0.0, 0.8333, 0.1287], ["N", 1.0, 0.3333, 0.1287], ["Ga", 0.1667, 0.6667, 0.1719], ["Ga", 0.3333, 1.0, 0.1719], ["Ga", 0.1667, 0.1667, 0.1719], ["Ga", 0.3333, 0.5, 0.1719], ["Ga", 0.5, 0.8333, 0.1719], ["Ga", 0.5, 0.3333, 0.1719], ["Ga", 0.6667, 0.6667, 0.1719], ["Ga", 0.8333, 1.0, 0.1719], ["Ga", 0.6667, 0.1667, 0.1719], ["Ga", 0.8333, 0.5, 0.1719], ["Ga", 0.0, 0.8333, 0.1719], ["Ga", 1.0, 0.3333, 0.1719], ["N", 0.0, 0.5, 0.186], ["N", 0.1667, 0.8333, 0.186], ["N", 0.0, 0.0, 0.186], ["N", 0.1667, 0.3333, 0.186], ["N", 0.3333, 0.6667, 0.186], ["N", 0.3333, 0.1667, 0.186], ["N", 0.5, 0.5, 0.186], ["N", 0.6667, 0.8333, 0.186], ["N", 0.5, 0.0, 0.186], ["N", 0.6667, 0.3333, 0.186], ["N", 0.8333, 0.6667, 0.186], ["N", 0.8333, 0.1667, 0.186], ["Ga", 0.0, 0.5, 0.2291], ["Ga", 0.1667, 0.8333, 0.2291], ["Ga", 0.0, 0.0, 0.2291], ["Ga", 0.1667, 0.3333, 0.2291], ["Ga", 0.3333, 0.6667, 0.2291], ["Ga", 0.3333, 0.1667, 0.2291], ["Ga", 0.5, 0.5, 0.2291], ["Ga", 0.6667, 0.8333, 0.2291], ["Ga", 0.5, 0.0, 0.2291], ["Ga", 0.6667, 0.3333, 0.2291], ["Ga", 0.8333, 0.6667, 0.2291], ["Ga", 0.8333, 0.1667, 0.2291], ["N", 0.1667, 0.6667, 0.2433], ["N", 0.3333, 1.0, 0.2433], ["N", 0.1667, 0.1667, 0.2433], ["N", 0.3333, 0.5, 0.2433], ["N", 0.5, 0.8333, 0.2433], ["N", 0.5, 0.3333, 0.2433], ["N", 0.6667, 0.6667, 0.2433], ["N", 0.8333, 1.0, 0.2433], ["N", 0.6667, 0.1667, 0.2433], ["N", 0.8333, 0.5, 0.2433], ["N", 0.0, 0.8333, 0.2433], ["N", 1.0, 0.3333, 0.2433], ["H", 0.3333, 1.0, 0.2658], ["H", 0.1667, 0.1667, 0.2658], ["H", 0.3333, 0.5, 0.2658], ["H", 0.5, 0.8333, 0.2658], ["H", 0.6667, 0.6667, 0.2658], ["H", 0.6667, 0.1667, 0.2658], ["H", 0.8333, 0.5, 0.2658], ["H", 0.0, 0.8333, 0.2658], ["H", 1.0, 0.3333, 0.2658], ["O", 0.0368, 0.3153, 0.7], ["O", 0.7377, 0.8924, 0.7126], ["O", 0.5224, 0.1813, 0.709], ["Lu", 0.2543, 0.5179, 0.6943], ["O", 0.7597, 0.7556, 0.8027], ["O", 0.9918, 0.464, 0.9621], ["Si", 0.0098, 0.8466, 0.6681], ["Lu", 0.284, 0.9403, 0.9279], ["O", 0.5152, 0.3792, 0.7579], ["Si", 0.9187, 0.3296, 0.6813], ["Si", 0.5957, 0.8284, 0.692], ["O", 0.8248, 0.6335, 0.9606], ["Lu", 0.7557, 0.0591, 0.8413], ["Lu", 0.1809, 0.6873, 0.7505], ["O", 0.4826, 0.6487, 0.9013], ["O", 0.0921, 0.8233, 0.9009], ["O", 0.3881, 0.3524, 0.9053], ["Lu", 0.2878, 0.497, 0.92], ["Si", 0.4493, 0.668, 0.7617], ["Si", 0.8723, 0.152, 0.7661], ["O", 0.6434, 0.3085, 0.6581], ["O", 0.754, 0.1632, 0.7473], ["O", 0.4061, 0.6085, 0.7965], ["Lu", 0.0089, 0.4241, 0.8799], ["O", 0.1567, 0.121, 0.914], ["Lu", 0.5218, 0.0134, 0.7411], ["O", 0.6404, 0.877, 0.9567], ["O", 0.1414, 0.1098, 0.6999], ["O", 0.8471, 0.181, 0.6623], ["O", 0.4156, 0.4555, 0.8422], ["O", 0.5095, 0.9075, 0.7005], ["Si", 0.0288, 0.7531, 0.8687], ["O", 0.7019, 0.5319, 0.913], ["Lu", 0.7572, 0.8576, 0.7622], ["O", 0.9216, 0.8057, 0.7563], ["O", 0.1625, 0.7965, 0.8471], ["O", 0.2818, 0.9852, 0.8083], ["O", 0.488, 0.6683, 0.7011], ["O", 0.9429, 0.0777, 0.746], ["O", 0.5255, 0.8368, 0.7619], ["O", 0.575, 0.6357, 0.756], ["O", 0.7693, 0.5292, 0.7831], ["O", 0.1386, 0.7918, 0.9584], ["O", 0.7037, 0.8387, 0.8511], ["Si", 0.2988, 0.1953, 0.8935], ["Si", 0.477, 0.8371, 0.948], ["Lu", 0.5225, 0.8328, 0.8765], ["O", 0.145, 0.5664, 0.9121], ["O", 0.9719, 0.9648, 0.6574], ["O", 0.2721, 0.1429, 0.7645], ["Si", 0.2575, 0.3385, 0.8486], ["O", 0.3612, 0.1957, 0.6637], ["Lu", 0.574, 0.515, 0.8006], ["O", 0.1395, 0.5069, 0.8189], ["O", 0.9542, 0.5887, 0.8751], ["O", 0.8534, 0.388, 0.9147], ["O", 0.8088, 0.1861, 0.9598], ["O", 0.7343, 0.5276, 0.7175], ["O", 0.6576, 0.3595, 0.9605], ["O", 0.4298, 0.862, 0.9156], ["Lu", 0.1286, 0.9853, 0.739], ["Si", 0.2607, 0.2473, 0.6825], ["O", 0.9239, 0.2782, 0.839], ["O", 0.6868, 0.5873, 0.8444], ["Si", 0.4299, 0.2296, 0.7753], ["O", 0.8, 0.0394, 0.7933], ["O", 0.2789, 0.8966, 0.7341], ["O", 0.2769, 0.1127, 0.9612], ["O", 0.023, 0.8261, 0.7025], ["Lu", 0.4186, 0.1085, 0.8404], ["O", 0.5332, 0.1658, 0.7699], ["Si", 0.9103, 0.329, 0.9401], ["O", 0.5396, 0.5182, 0.9596], ["Si", 0.9074, 0.6637, 0.7707], ["O", 0.5316, 0.5044, 0.6619], ["O", 0.1513, 0.6402, 0.7049], ["O", 0.4626, 0.034, 0.6575], ["Si", 0.0457, 0.3381, 0.8138], ["O", 0.2771, 0.7497, 0.7983], ["O", 0.9318, 0.8092, 0.853], ["Lu", 0.7058, 0.3566, 0.7442], ["O", 0.9807, 0.4672, 0.6595], ["O", 0.3016, 0.5866, 0.7443], ["O", 0.7396, 0.0227, 0.8898], ["O", 0.1544, 0.2828, 0.8198], ["O", 0.37, 0.6777, 0.9599], ["Si", 0.1891, 0.8229, 0.8122], ["O", 0.4487, 0.9552, 0.964], ["Lu", 0.5571, 0.5277, 0.8825], ["Si", 0.6717, 0.5039, 0.9474], ["O", 0.311, 0.6775, 0.6593], ["O", 0.3724, 0.1003, 0.8918], ["O", 0.1591, 0.8708, 0.6547], ["O", 0.2593, 0.194, 0.8588], ["O", 0.4646, 0.2789, 0.8105], ["Lu", 0.2999, 0.8381, 0.6849], ["O", 0.0026, 0.0421, 0.9602], ["O", 0.656, 0.8615, 0.6589], ["O", 0.0481, 0.738, 0.7926], ["O", 0.2008, 0.3145, 0.6583], ["O", 0.9622, 0.5871, 0.7471], ["Si", 0.7767, 0.7537, 0.838], ["O", 0.555, 0.0267, 0.8457], ["O", 0.2055, 0.3143, 0.9595], ["O", 0.3311, 0.3669, 0.707], ["O", 0.9911, 0.2653, 0.9209], ["O", 0.191, 0.3882, 0.8749], ["O", 0.9844, 0.3037, 0.7806], ["Lu", 0.9849, 0.6213, 0.9271], ["Si", 0.1624, 0.1549, 0.9491], ["Lu", 0.9287, 0.0796, 0.6962], ["O", 0.8301, 0.3609, 0.7047], ["Lu", 0.8326, 0.0439, 0.9291], ["O", 0.3612, 0.6963, 0.849], ["Si", 0.5099, 0.184, 0.6739], ["Lu", 0.9226, 0.5847, 0.6975], ["O", 0.8876, 0.6905, 0.6574], ["Si", 0.3025, 0.6369, 0.8179], ["Lu", 0.5476, 0.5158, 0.7087]]}, "structure_after_r2scan": {"lattice_angstrom": [[9.567, 5.524, 0.0], [-9.567, 5.524, 0.0], [0.0, 0.0, 45.336]], "sites_fractional": [["Ga", 0.0006, 0.498, 0.6187], ["Ga", 0.1678, 0.837, 0.6142], ["Ga", 0.9962, 0.9982, 0.6163], ["Ga", 0.1749, 0.3331, 0.6185], ["Ga", 0.3336, 0.6683, 0.6198], ["Ga", 0.337, 0.169, 0.6181], ["Ga", 0.5071, 0.5029, 0.6236], ["Ga", 0.6645, 0.8344, 0.6196], ["Ga", 0.5011, 0.0043, 0.6179], ["Ga", 0.6654, 0.3336, 0.6182], ["Ga", 0.8345, 0.6666, 0.6181], ["Ga", 0.8351, 0.1681, 0.6202], ["N", 0.1646, 0.6661, 0.6045], ["N", 0.3356, 0.0045, 0.603], ["N", 0.1678, 0.1632, 0.6047], ["N", 0.3392, 0.5034, 0.606], ["N", 0.4985, 0.8361, 0.6049], ["N", 0.4997, 0.3351, 0.6045], ["N", 0.6694, 0.6702, 0.6056], ["N", 0.832, 0.0025, 0.6049], ["N", 0.6709, 0.1678, 0.6047], ["N", 0.8336, 0.499, 0.605], ["N", 0.9984, 0.8338, 0.6025], ["N", 0.0053, 0.3322, 0.6054], ["Ga", 0.1666, 0.6657, 0.5615], ["Ga", 0.3345, 0.0017, 0.5606], ["Ga", 0.1673, 0.1664, 0.5614], ["Ga", 0.3354, 0.5011, 0.5627], ["Ga", 0.4996, 0.8336, 0.562], ["Ga", 0.5, 0.3346, 0.5619], ["Ga", 0.6663, 0.6666, 0.5625], ["Ga", 0.8322, 0.0004, 0.5618], ["Ga", 0.6676, 0.1668, 0.5618], ["Ga", 0.8333, 0.4999, 0.5618], ["Ga", 0.9989, 0.833, 0.5604], ["Ga", 0.0006, 0.3327, 0.5621], ["N", 0.0, 0.5, 0.5475], ["N", 0.1667, 0.8333, 0.5475], ["N", 0.0, 0.0, 0.5475], ["N", 0.1667, 0.3333, 0.5475], ["N", 0.3333, 0.6667, 0.5475], ["N", 0.3333, 0.1667, 0.5475], ["N", 0.5, 0.5, 0.5475], ["N", 0.6667, 0.8333, 0.5475], ["N", 0.5, 0.0, 0.5475], ["N", 0.6667, 0.3333, 0.5475], ["N", 0.8333, 0.6667, 0.5475], ["N", 0.8333, 0.1667, 0.5475], ["Ga", 0.0, 0.5, 0.5043], ["Ga", 0.1667, 0.8333, 0.5043], ["Ga", 0.0, 0.0, 0.5043], ["Ga", 0.1667, 0.3333, 0.5043], ["Ga", 0.3333, 0.6667, 0.5043], ["Ga", 0.3333, 0.1667, 0.5043], ["Ga", 0.5, 0.5, 0.5043], ["Ga", 0.6667, 0.8333, 0.5043], ["Ga", 0.5, 0.0, 0.5043], ["Ga", 0.6667, 0.3333, 0.5043], ["Ga", 0.8333, 0.6667, 0.5043], ["Ga", 0.8333, 0.1667, 0.5043], ["N", 0.1667, 0.6667, 0.4902], ["N", 0.3333, 1.0, 0.4902], ["N", 0.1667, 0.1667, 0.4902], ["N", 0.3333, 0.5, 0.4902], ["N", 0.5, 0.8333, 0.4902], ["N", 0.5, 0.3333, 0.4902], ["N", 0.6667, 0.6667, 0.4902], ["N", 0.8333, 1.0, 0.4902], ["N", 0.6667, 0.1667, 0.4902], ["N", 0.8333, 0.5, 0.4902], ["N", 0.0, 0.8333, 0.4902], ["N", 1.0, 0.3333, 0.4902], ["Ga", 0.1667, 0.6667, 0.447], ["Ga", 0.3333, 1.0, 0.447], ["Ga", 0.1667, 0.1667, 0.447], ["Ga", 0.3333, 0.5, 0.447], ["Ga", 0.5, 0.8333, 0.447], ["Ga", 0.5, 0.3333, 0.447], ["Ga", 0.6667, 0.6667, 0.447], ["Ga", 0.8333, 1.0, 0.447], ["Ga", 0.6667, 0.1667, 0.447], ["Ga", 0.8333, 0.5, 0.447], ["Ga", 0.0, 0.8333, 0.447], ["Ga", 1.0, 0.3333, 0.447], ["N", 0.0, 0.5, 0.4329], ["N", 0.1667, 0.8333, 0.4329], ["N", 0.0, 0.0, 0.4329], ["N", 0.1667, 0.3333, 0.4329], ["N", 0.3333, 0.6667, 0.4329], ["N", 0.3333, 0.1667, 0.4329], ["N", 0.5, 0.5, 0.4329], ["N", 0.6667, 0.8333, 0.4329], ["N", 0.5, 0.0, 0.4329], ["N", 0.6667, 0.3333, 0.4329], ["N", 0.8333, 0.6667, 0.4329], ["N", 0.8333, 0.1667, 0.4329], ["Ga", 0.0, 0.5, 0.3897], ["Ga", 0.1667, 0.8333, 0.3897], ["Ga", 0.0, 0.0, 0.3897], ["Ga", 0.1667, 0.3333, 0.3897], ["Ga", 0.3333, 0.6667, 0.3897], ["Ga", 0.3333, 0.1667, 0.3897], ["Ga", 0.5, 0.5, 0.3897], ["Ga", 0.6667, 0.8333, 0.3897], ["Ga", 0.5, 0.0, 0.3897], ["Ga", 0.6667, 0.3333, 0.3897], ["Ga", 0.8333, 0.6667, 0.3897], ["Ga", 0.8333, 0.1667, 0.3897], ["N", 0.1667, 0.6667, 0.3756], ["N", 0.3333, 1.0, 0.3756], ["N", 0.1667, 0.1667, 0.3756], ["N", 0.3333, 0.5, 0.3756], ["N", 0.5, 0.8333, 0.3756], ["N", 0.5, 0.3333, 0.3756], ["N", 0.6667, 0.6667, 0.3756], ["N", 0.8333, 1.0, 0.3756], ["N", 0.6667, 0.1667, 0.3756], ["N", 0.8333, 0.5, 0.3756], ["N", 0.0, 0.8333, 0.3756], ["N", 1.0, 0.3333, 0.3756], ["H", 0.3333, 1.0, 0.3531], ["H", 0.1667, 0.1667, 0.3531], ["H", 0.3333, 0.5, 0.3531], ["H", 0.5, 0.8333, 0.3531], ["H", 0.6667, 0.6667, 0.3531], ["H", 0.6667, 0.1667, 0.3531], ["H", 0.8333, 0.5, 0.3531], ["H", 0.0, 0.8333, 0.3531], ["H", 1.0, 0.3333, 0.3531], ["Ga", 0.9987, 0.4956, 0.002], ["Ga", 0.1633, 0.8278, 0.9976], ["Ga", 0.9977, 0.0006, 0.0012], ["Ga", 0.1706, 0.3317, 0.0004], ["Ga", 0.3339, 0.6659, 0.0001], ["Ga", 0.3308, 0.161, 0.0014], ["Ga", 0.502, 0.5005, 0.9988], ["Ga", 0.6622, 0.8349, 0.9987], ["Ga", 0.4945, 0.9981, 0.0031], ["Ga", 0.6642, 0.3349, 0.9997], ["Ga", 0.8344, 0.665, 0.0004], ["Ga", 0.829, 0.1688, 0.0008], ["N", 0.1668, 0.6639, 0.0139], ["N", 0.3261, 0.9943, 0.0151], ["N", 0.1653, 0.1646, 0.0152], ["N", 0.335, 0.4998, 0.0134], ["N", 0.4992, 0.8318, 0.0153], ["N", 0.4952, 0.3309, 0.0142], ["N", 0.6682, 0.6715, 0.0134], ["N", 0.8291, 0.0001, 0.0131], ["N", 0.6626, 0.1674, 0.0144], ["N", 0.8334, 0.4981, 0.0153], ["N", 0.9995, 0.834, 0.0133], ["N", 0.0018, 0.3285, 0.0145], ["Ga", 0.1672, 0.6671, 0.057], ["Ga", 0.3315, 0.9989, 0.0576], ["Ga", 0.1668, 0.1667, 0.0577], ["Ga", 0.334, 0.5001, 0.0568], ["Ga", 0.5002, 0.8326, 0.0577], ["Ga", 0.4994, 0.3332, 0.0571], ["Ga", 0.6669, 0.6677, 0.0567], ["Ga", 0.8322, 0.9995, 0.0569], ["Ga", 0.6661, 0.1675, 0.0574], ["Ga", 0.8331, 0.4997, 0.0576], ["Ga", 0.0004, 0.8332, 0.0568], ["Ga", 0.0007, 0.3327, 0.0575], ["N", 0.0, 0.5, 0.0714], ["N", 0.1667, 0.8333, 0.0714], ["N", 0.0, 0.0, 0.0714], ["N", 0.1667, 0.3333, 0.0714], ["N", 0.3333, 0.6667, 0.0714], ["N", 0.3333, 0.1667, 0.0714], ["N", 0.5, 0.5, 0.0714], ["N", 0.6667, 0.8333, 0.0714], ["N", 0.5, 0.0, 0.0714], ["N", 0.6667, 0.3333, 0.0714], ["N", 0.8333, 0.6667, 0.0714], ["N", 0.8333, 0.1667, 0.0714], ["Ga", 0.0, 0.5, 0.1146], ["Ga", 0.1667, 0.8333, 0.1146], ["Ga", 0.0, 0.0, 0.1146], ["Ga", 0.1667, 0.3333, 0.1146], ["Ga", 0.3333, 0.6667, 0.1146], ["Ga", 0.3333, 0.1667, 0.1146], ["Ga", 0.5, 0.5, 0.1146], ["Ga", 0.6667, 0.8333, 0.1146], ["Ga", 0.5, 0.0, 0.1146], ["Ga", 0.6667, 0.3333, 0.1146], ["Ga", 0.8333, 0.6667, 0.1146], ["Ga", 0.8333, 0.1667, 0.1146], ["N", 0.1667, 0.6667, 0.1287], ["N", 0.3333, 1.0, 0.1287], ["N", 0.1667, 0.1667, 0.1287], ["N", 0.3333, 0.5, 0.1287], ["N", 0.5, 0.8333, 0.1287], ["N", 0.5, 0.3333, 0.1287], ["N", 0.6667, 0.6667, 0.1287], ["N", 0.8333, 1.0, 0.1287], ["N", 0.6667, 0.1667, 0.1287], ["N", 0.8333, 0.5, 0.1287], ["N", 0.0, 0.8333, 0.1287], ["N", 1.0, 0.3333, 0.1287], ["Ga", 0.1667, 0.6667, 0.1719], ["Ga", 0.3333, 1.0, 0.1719], ["Ga", 0.1667, 0.1667, 0.1719], ["Ga", 0.3333, 0.5, 0.1719], ["Ga", 0.5, 0.8333, 0.1719], ["Ga", 0.5, 0.3333, 0.1719], ["Ga", 0.6667, 0.6667, 0.1719], ["Ga", 0.8333, 1.0, 0.1719], ["Ga", 0.6667, 0.1667, 0.1719], ["Ga", 0.8333, 0.5, 0.1719], ["Ga", 0.0, 0.8333, 0.1719], ["Ga", 1.0, 0.3333, 0.1719], ["N", 0.0, 0.5, 0.186], ["N", 0.1667, 0.8333, 0.186], ["N", 0.0, 0.0, 0.186], ["N", 0.1667, 0.3333, 0.186], ["N", 0.3333, 0.6667, 0.186], ["N", 0.3333, 0.1667, 0.186], ["N", 0.5, 0.5, 0.186], ["N", 0.6667, 0.8333, 0.186], ["N", 0.5, 0.0, 0.186], ["N", 0.6667, 0.3333, 0.186], ["N", 0.8333, 0.6667, 0.186], ["N", 0.8333, 0.1667, 0.186], ["Ga", 0.0, 0.5, 0.2291], ["Ga", 0.1667, 0.8333, 0.2291], ["Ga", 0.0, 0.0, 0.2291], ["Ga", 0.1667, 0.3333, 0.2291], ["Ga", 0.3333, 0.6667, 0.2291], ["Ga", 0.3333, 0.1667, 0.2291], ["Ga", 0.5, 0.5, 0.2291], ["Ga", 0.6667, 0.8333, 0.2291], ["Ga", 0.5, 0.0, 0.2291], ["Ga", 0.6667, 0.3333, 0.2291], ["Ga", 0.8333, 0.6667, 0.2291], ["Ga", 0.8333, 0.1667, 0.2291], ["N", 0.1667, 0.6667, 0.2433], ["N", 0.3333, 1.0, 0.2433], ["N", 0.1667, 0.1667, 0.2433], ["N", 0.3333, 0.5, 0.2433], ["N", 0.5, 0.8333, 0.2433], ["N", 0.5, 0.3333, 0.2433], ["N", 0.6667, 0.6667, 0.2433], ["N", 0.8333, 1.0, 0.2433], ["N", 0.6667, 0.1667, 0.2433], ["N", 0.8333, 0.5, 0.2433], ["N", 0.0, 0.8333, 0.2433], ["N", 1.0, 0.3333, 0.2433], ["H", 0.3333, 1.0, 0.2658], ["H", 0.1667, 0.1667, 0.2658], ["H", 0.3333, 0.5, 0.2658], ["H", 0.5, 0.8333, 0.2658], ["H", 0.6667, 0.6667, 0.2658], ["H", 0.6667, 0.1667, 0.2658], ["H", 0.8333, 0.5, 0.2658], ["H", 0.0, 0.8333, 0.2658], ["H", 1.0, 0.3333, 0.2658], ["O", 0.0468, 0.3206, 0.6994], ["O", 0.7486, 0.8973, 0.7121], ["O", 0.5237, 0.1777, 0.7085], ["Lu", 0.2642, 0.5225, 0.6949], ["O", 0.772, 0.7642, 0.8025], ["O", 0.997, 0.4674, 0.9621], ["Si", 0.0178, 0.8501, 0.6681], ["Lu", 0.2933, 0.9469, 0.9276], ["O", 0.5298, 0.3849, 0.7576], ["Si", 0.9265, 0.3326, 0.6812], ["Si", 0.6058, 0.8317, 0.6918], ["O", 0.8278, 0.6351, 0.9605], ["Lu", 0.7707, 0.0696, 0.8406], ["Lu", 0.1913, 0.6916, 0.7509], ["O", 0.4909, 0.6562, 0.9014], ["O", 0.105, 0.8285, 0.8998], ["O", 0.3932, 0.3595, 0.9051], ["Lu", 0.294, 0.5027, 0.9193], ["Si", 0.4645, 0.6759, 0.7612], ["Si", 0.8864, 0.1597, 0.7657], ["O", 0.6487, 0.3065, 0.6578], ["O", 0.7675, 0.1691, 0.7469], ["O", 0.4226, 0.6174, 0.796], ["Lu", 0.0112, 0.4261, 0.8799], ["O", 0.1624, 0.1264, 0.9139], ["Lu", 0.5338, 0.0195, 0.7407], ["O", 0.6463, 0.8804, 0.9566], ["O", 0.151, 0.1126, 0.7], ["O", 0.8555, 0.184, 0.6621], ["O", 0.4237, 0.4601, 0.842], ["O", 0.5177, 0.9091, 0.7002], ["Si", 0.0369, 0.7539, 0.8681], ["O", 0.7041, 0.5326, 0.9129], ["Lu", 0.7702, 0.8657, 0.7621], ["O", 0.932, 0.8097, 0.7558], ["O", 0.1626, 0.7776, 0.8459], ["O", 0.2909, 0.9926, 0.812], ["O", 0.5002, 0.6706, 0.7003], ["O", 0.9556, 0.0837, 0.7457], ["O", 0.543, 0.8448, 0.7612], ["O", 0.5886, 0.6414, 0.7553], ["O", 0.7844, 0.5378, 0.7839], ["O", 0.1437, 0.7982, 0.958], ["O", 0.7188, 0.8491, 0.8511], ["Si", 0.3047, 0.2019, 0.8934], ["Si", 0.4835, 0.8411, 0.9477], ["Lu", 0.5362, 0.8421, 0.8763], ["O", 0.1498, 0.57, 0.9117], ["O", 0.9794, 0.9681, 0.6576], ["O", 0.2872, 0.1456, 0.7646], ["Si", 0.2648, 0.3446, 0.8483], ["O", 0.3669, 0.1967, 0.6632], ["Lu", 0.5853, 0.5225, 0.8003], ["O", 0.1563, 0.519, 0.8165], ["O", 0.9545, 0.5906, 0.8761], ["O", 0.8576, 0.3906, 0.915], ["O", 0.8144, 0.1888, 0.96], ["O", 0.7451, 0.5303, 0.7175], ["O", 0.6597, 0.3604, 0.9604], ["O", 0.4393, 0.8685, 0.9153], ["Lu", 0.1402, 0.9887, 0.7392], ["Si", 0.2688, 0.2498, 0.6825], ["O", 0.9357, 0.2922, 0.8377], ["O", 0.6978, 0.5961, 0.8444], ["Si", 0.445, 0.2357, 0.7753], ["O", 0.8155, 0.0492, 0.7932], ["O", 0.2895, 0.9005, 0.7339], ["O", 0.2832, 0.117, 0.9611], ["O", 0.0341, 0.8297, 0.7023], ["Lu", 0.4378, 0.1227, 0.8415], ["O", 0.5486, 0.1723, 0.7702], ["Si", 0.9151, 0.3319, 0.9403], ["O", 0.543, 0.52, 0.9595], ["Si", 0.9212, 0.6704, 0.7706], ["O", 0.5398, 0.5034, 0.6618], ["O", 0.1602, 0.6427, 0.7053], ["O", 0.4664, 0.033, 0.657], ["Si", 0.0592, 0.3501, 0.8128], ["O", 0.2983, 0.7645, 0.7979], ["O", 0.9459, 0.8162, 0.852], ["Lu", 0.7254, 0.3669, 0.7456], ["O", 0.987, 0.47, 0.6592], ["O", 0.3162, 0.5948, 0.7441], ["O", 0.7511, 0.032, 0.8896], ["O", 0.163, 0.2898, 0.8193], ["O", 0.3755, 0.6816, 0.9596], ["Si", 0.2034, 0.8288, 0.8124], ["O", 0.454, 0.9579, 0.9639], ["Lu", 0.5643, 0.535, 0.8819], ["Si", 0.6747, 0.5051, 0.9472], ["O", 0.3164, 0.6792, 0.6593], ["O", 0.3813, 0.1096, 0.8923], ["O", 0.1661, 0.8736, 0.6543], ["O", 0.2644, 0.1997, 0.8588], ["O", 0.4791, 0.2871, 0.8103], ["Lu", 0.3069, 0.8412, 0.6853], ["O", 0.0088, 0.0445, 0.9603], ["O", 0.6635, 0.8647, 0.6585], ["O", 0.0688, 0.7496, 0.7906], ["O", 0.2077, 0.3144, 0.658], ["O", 0.9707, 0.5887, 0.7471], ["Si", 0.7893, 0.7621, 0.8377], ["O", 0.5692, 0.0345, 0.8458], ["O", 0.2095, 0.3168, 0.9597], ["O", 0.3397, 0.3698, 0.7067], ["O", 0.9969, 0.2691, 0.921], ["O", 0.1966, 0.395, 0.8741], ["O", 0.998, 0.3135, 0.7795], ["Lu", 0.9918, 0.6263, 0.9268], ["Si", 0.1681, 0.1586, 0.949], ["Lu", 0.939, 0.0845, 0.6964], ["O", 0.8376, 0.363, 0.7045], ["Lu", 0.841, 0.0475, 0.9287], ["O", 0.3793, 0.7058, 0.8482], ["Si", 0.5143, 0.1832, 0.6735], ["Lu", 0.9328, 0.5882, 0.6973], ["O", 0.8949, 0.6939, 0.6574], ["Si", 0.3197, 0.648, 0.8171], ["Lu", 0.5574, 0.5164, 0.7094]]}, "definitions": "The barrier for holes is the channel's valence edge less the insulator's, and that for electrons is the insulator's conduction edge less the channel's. By our own rule, the glass's valence edge passes over one filled level for every 20 anions, which in oxides usually puts it 0.2 to 0.7 eV under the highest, and with nitrogen can put it further. Its conduction edge passes over up to as many empty levels that are spread over fewer than ten atoms.", "run_times": ["r²SCAN and HSE06 on the channel's crystal (4 atoms): 11 s on 16 vCPUs (Intel Xeon).", "melt, quench and vibrations of the glass with PET-MAD, 6 runs (110 atoms): 1,744 to 3,877 s each on 4 vCPUs (AMD EPYC).", "r²SCAN relaxation of the glass in the DFT code, 6 runs (110 atoms): 116 to 485 s each on 16 vCPUs (AMD EPYC, Intel Xeon).", "levels of the glass in the DFT code, once with HSE06 and twice with dielectric-dependent PBE0, 6 runs (110 atoms): 393 to 853 s each on 16 vCPUs (AMD EPYC, Intel Xeon).", "melt and quench of the insulator on the channel with PET-MAD, 10 runs (287 atoms): 1,226 to 1,706 s each on 16 vCPUs (AMD EPYC).", "r²SCAN relaxation of the stack in the DFT code, 10 runs (377 atoms): 458 to 959 s each on 16 vCPUs (Intel Xeon)."]}